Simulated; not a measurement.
{"formula": "Ca3BiO3Cl3", "space_group": "Pnma", "property": "electric field gradients and quadrupole couplings", "method": {"name": "r²SCAN", "program": "dft", "known_error": "In our tests on 74 crystals, 83 quadrupole couplings of various elements lay typically 10% from the measured ones, and within 25% four times in five, though small ones can be far off."}, "notes": ["The gradients are for atoms at rest. Vzz is the tensor's principal value of largest size. A coupling is the size of eQVzz/h, for the isotope's tabulated quadrupole moment Q (Stone, IAEA, INDC(NDS)-0833, 2021, and for Bi arXiv:2503.19488). A site's number counts its element's sites in the structure's order. The gradients are calculated with harder PAW data than usual, which can change the gradients at elements other than Bi by about a tenth.", "Spin–orbit coupling is left out, which can move the gradients at and beside Bi. In our tests it moved some heavy elements' by next to nothing, and Bi's in Bi₂Se₃ by over half.", "The remaining notes are on the crystal's structure and ground state.", "With spin–orbit coupling a gap in r²SCAN is usually too narrow, so it needn't be nearer the real one than the gap without."], "caution": "The crystal's structure or ground state is in some doubt; see the notes after the results.", "values": {"sites": {"Ca1": {"Vzz_1e21_V_per_m2": -7.82, "asymmetry": 0.29, "isotope": "43Ca", "quadrupole_coupling_size_MHz": 7.71, "highest_NQR_line_MHz": 1.64}, "Ca2": {"Vzz_1e21_V_per_m2": -4.16, "asymmetry": 0.76, "isotope": "43Ca", "quadrupole_coupling_size_MHz": 4.1, "highest_NQR_line_MHz": 0.825}, "Bi": {"Vzz_1e21_V_per_m2": -66.4, "asymmetry": 0.13, "Vzz_axis": "at 51° to its shortest bond (to O)", "isotope": "209Bi", "quadrupole_coupling_size_MHz": 677, "highest_NQR_line_MHz": 113}, "O1": {"Vzz_1e21_V_per_m2": 7.26, "asymmetry": 0.1, "isotope": "17O", "quadrupole_coupling_size_MHz": 4.49, "highest_NQR_line_MHz": 1.35}, "O2": {"Vzz_1e21_V_per_m2": 7.18, "asymmetry": 0.29, "isotope": "17O", "quadrupole_coupling_size_MHz": 4.45, "highest_NQR_line_MHz": 1.31}, "Cl1": {"Vzz_1e21_V_per_m2": -1.78, "asymmetry": 0.17, "isotope": "35Cl", "quadrupole_coupling_size_MHz": 3.53, "highest_NQR_line_MHz": 1.77}, "Cl2": {"Vzz_1e21_V_per_m2": -1.21, "asymmetry": 0.68, "isotope": "35Cl", "quadrupole_coupling_size_MHz": 2.38, "highest_NQR_line_MHz": 1.28}}}, "structure": {"cell": {"a": 6.43, "b": 10.67, "c": 11.619}, "sites": [["Ca", "4c", 0.1445, 0.25, -0.0015], ["Ca", "8d", 0.1386, 0.0764, 0.6154], ["Bi", "4c", 0.111, 0.25, 0.3729], ["O", "4c", 0.2908, 0.25, 0.523], ["O", "8d", 0.0812, 0.6176, 0.5477], ["Cl", "4c", 0.345, 0.25, 0.7914], ["Cl", "8d", 0.0413, 0.5277, 0.8441]], "relaxed_in": "r²SCAN", "starting_structure": "a calculated one from the Materials Cloud three-dimensional crystals database, as copied in the data set Massive Atomic Diversity"}, "ground_state": {"method": "r²SCAN", "program": "dft", "energy_above_hull_meV_per_atom": 0, "magnetic_order": "none"}, "notes_on_the_results": {"notes": ["Among the atoms of Bi, Vzz lies along 2 different directions.", "By Löwdin's projections, Bi's p orbital along the axis of Vzz holds 0.79 electrons, and the two across it 0.55 each on average. These counts move charge from anions to cations, so they compare only between sites with like neighbours, and to about 0.03 electron. In our tests such counts followed large changes of a gradient, but not always those of about 10%.", "The remaining notes are on the crystal's structure and ground state.", "The ground state's band edges weren't searched for again with spin–orbit coupling, so its gap with that may be too wide.", "Without spin–orbit coupling, a wide gap in r²SCAN of an oxide of Bi is typically within about 10% of the measured edge of absorption."]}, "run_times": {"this_property": ["r²SCAN single point with electric field gradients (40 atoms, 54 k-points, 800 eV cutoff): 61 s on 16 vCPUs (AMD EPYC).", "r²SCAN single point (40 atoms, 54 k-points): 30 s on 16 vCPUs (AMD EPYC).", "Together these used 24 vCPU-minutes."]}}